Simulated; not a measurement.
{"formula": "MoOF2", "space_group": "Immm", "property": "Bader charges", "method": {"name": "r²SCAN+U+rVV10 (U = 2.7 eV on Mo), with Bader's analysis of the density", "program": "our DFT code", "known_error": "In our tests on over 100 crystals, our DFT code's and VASP's mean charges of an element differed by 0.01 e in the median, and by about 0.3 e at most, in perchlorates, where our DFT code's match a calculation with all the electrons."}, "notes": ["A Bader charge is not an oxidation state: in a salt it's usually smaller, and in an alloy it also counts how the atoms share the space.", "Our own script averages the atoms' charges, and gives any maximum of the density on a bond between two like atoms of a non-metal or metalloid to those atoms.", "Electrons between the atoms, as in an electride, count as an atom's unless the density has a maximum there.", "The remaining notes are on the crystal's structure and ground state.", "r²SCAN+U+rVV10 can choose the wrong magnetic order, or give one to a crystal that really has none."], "caution": "The crystal's structure or ground state is in some doubt; see the notes after the results.", "values": {"mean_charges_e": {"Mo": 2.46, "O": -1.03, "F": -0.71}, "mean_basin_volumes_Å3": {"Mo": 11.3, "O": 13.9, "F": 13.3}}, "structure": {"cell": {"a": 3.274, "b": 3.778, "c": 8.376}, "sites": [["Mo", "2a", 0, 0, 0], ["O", "2d", 0.5, 0, 0.5], ["F", "4j", 0.5, 0, 0.1511]], "relaxed_in": "r²SCAN+U+rVV10 (U = 2.7 eV on Mo)", "starting_structure": "a calculated one from the Open Quantum Materials Database"}, "ground_state": {"method": "r²SCAN+U+rVV10", "program": "our DFT code", "energy_above_hull_meV_per_atom": 86, "magnetic_order": "antiferromagnetic", "kind_of_order_is_decided_in_this_method": false}, "notes_on_the_results": {"notes": ["The remaining notes are on the crystal's structure and ground state.", "The crystal's relaxation began in space group C2/m with 8 atoms in the primitive cell, and ended within 0.03 Å of the higher symmetry of space group Immm.", "Another structure of this formula, one from our own calculations in space group Pbam, lies 7 meV per atom below the crystal.", "The magnetic order is undecided, since the states that were compared may fill their orbitals differently.", "A U works against bonds between atoms of Mo or W, and favours moments in their place. In this crystal, atoms of Mo or W have moments, and their polyhedra share edges or faces. Not all such neighbours really bond. But if these do, their moments, their couplings and the gap may be false, and a form with shorter bonds may be more stable. An oxide may also seem much more stable than it is: of 36 with such moments, the U lowered the energy above the hull in 28, and by over 100 meV per atom in 11.", "The crystal comes out as a metal with its U, which suits insulators: a U favours moments, and an order of charges or orbitals that would open a gap can be missed."]}, "run_times": {"this_property": ["Our DFT code, r²SCAN+U+rVV10 single point with Bader charges (16 atoms, 480 k-points, spin-polarised): 54 s on 16 vCPUs (AMD EPYC)."]}}